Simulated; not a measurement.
{"formula": "HfNi2Si3", "space_group": "I4/mmm", "property": "relaxed structure and formation energy", "method": {"name": "r²SCAN", "program": "dft", "known_error": "On alloys and other crystals with few anions or none in our tests, it missed measured formation enthalpies by 0.05 eV per atom and volumes by 1.5% on average. Its competing phases and elements may have used any of our builds. Put on one zero, their energies agreed within 0.13 meV per atom in nine of ten, but about one magnetic run in fifty ended in another state."}, "notes": ["A learned potential took the relaxation's first steps, and DFT finished it. No distortion of lower symmetry was looked for, except any that an order of spins or orbitals brings, so the crystal may be unstable against one.", "The values with spin–orbit coupling rest on a further run, with no atom moved. All the others leave it out.", "The hull is built from a list of measured and predicted phases of these elements, in the same method. Most of those were relaxed by a learned potential and then loosely by DFT, which in a few left the potential's cell as it was.", "In our tests the cohesive energies of 22 transition metals missed by 0.4 eV per atom on average, and a compound carries its elements' errors in proportion.", "The states at the Fermi level are averaged over about 0.1 eV.", "A label such as Ni1 counts that element's sites, in the structure's order.", "The formation energy is relative to hcp Hf, ferromagnetic fcc Ni and diamond Si.", "Our list of phases has no other structure of this formula, so none was compared."], "values": {"formation_energy_eV_per_atom": -0.66, "energy_above_hull_meV_per_atom": 0, "cohesive_energy_eV_per_atom": 5.61, "band_gap_eV": 0.0, "states_at_fermi_level_per_eV_per_atom": 0.3, "unenhanced_sommerfeld_coefficient_mJ_per_K2_per_mol_of_atoms": 0.71, "density_g_per_cm3": 7.65, "volume_Å3_per_atom": 13.75, "magnetic_order": "none", "formation_energy_with_spin_orbit_eV_per_atom": -0.657, "band_gap_with_spin_orbit_eV": 0.0, "states_at_fermi_level_with_spin_orbit_per_eV_per_atom": 0.3, "dimensions_of_bonding": 3, "is_polar": false, "nearest_neighbours_Å": {"Ni–Si": 2.21, "Hf–Si": 2.86}, "neighbours": {"Hf": "8 Si (4 at 2.86 and 4 at 2.99 Å), 8 Ni (4 at 2.91 and 4 at 2.99 Å) and 4 Hf at 3.76 Å [1 more Si at 3.60 Å]", "Ni1": "4 Si at 2.28 Å, 4 Ni at 2.66 Å and 4 Hf at 2.99 Å [distorted cuboctahedron]", "Ni2": "5 Si at 2.21 Å and 4 Hf at 2.91 Å", "Si1": "5 Ni (1 at 2.21 and 4 at 2.28 Å) and 4 Hf at 2.86 Å", "Si2": "2 Ni at 2.21 Å, 5 Si (1 at 2.35 and 4 at 2.66 Å) and 2 Hf at 2.99 Å"}, "lowest_mixture_of_other_formulas": [{"formula": "Hf2Ni3Si4", "space_group": "Cmce", "share_of_atoms": 0.75, "formation_energy_eV_per_atom": -0.758, "structure_is_from": "the Materials Project"}, {"formula": "NiSi2", "space_group": "Fm-3m", "share_of_atoms": 0.25, "formation_energy_eV_per_atom": -0.351, "structure_is_from": "the Materials Project"}], "energy_above_that_mixture_meV_per_atom": -4}, "structure": {"cell": {"a": 3.762, "c": 23.312}, "sites": [["Hf", "4e", 0, 0, 0.1503], ["Ni", "4d", 0, 0.5, 0.25], ["Ni", "4e", 0, 0, 0.3999], ["Si", "4e", 0, 0, 0.3049], ["Si", "8g", 0, 0.5, 0.0505]], "relaxed_in": "r²SCAN", "before_relaxation": {"source": "a calculated one, made by putting other elements into a structure from the Materials Project or the Crystallography Open Database and relaxing it with the learned potential PET-OMat", "space_group": "I4/mmm", "cell": {"a": 3.801, "c": 23.255}, "sites": [["Hf", "4e", 0, 0, 0.1509], ["Ni", "4d", 0, 0.5, 0.25], ["Ni", "4e", 0, 0, 0.3995], ["Si", "4e", 0, 0, 0.3045], ["Si", "8g", 0, 0.5, 0.0508]]}}, "notes_on_the_results": {"notes": ["The relaxed crystal is itself among the listed phases, one from Alexandria.", "No lower state came from starting with parallel or opposed spins.", "Its electrons could fill whole bands, but these overlap the next by at least 0.97 eV."]}, "run_times": {"relaxation_and_ground_state": ["r²SCAN single point, 7 runs (12 atoms): from 9 s (200 k-points, light settings) to 22 s (200 k-points, spin-polarised, light settings) on 4 vCPUs (AMD EPYC), summing to 1.9 min.", "r²SCAN single point, 3 runs (24 atoms, 100 k-points, spin-polarised, light settings): 14 to 18 s each on 16 vCPUs (AMD EPYC), summing to 50 s.", "r²SCAN relaxation (12 atoms, 256 k-points, 6 steps): 10 s on 16 vCPUs (AMD EPYC).", "r²SCAN single point with band energies (12 atoms, 256 k-points, bands at 152 k-points): 11 s on 16 vCPUs (AMD EPYC).", "r²SCAN single point with density of states (12 atoms, 144 k-points, 1,152-point k-mesh for the density of states): 8 s on 16 vCPUs (AMD EPYC).", "r²SCAN+SOC single point with density of states (12 atoms, 144 k-points, 1,152-point k-mesh for the density of states): 21 s on 16 vCPUs (AMD EPYC).", "Together these used 34 vCPU-minutes."]}}